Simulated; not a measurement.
{"formula": "ScPS", "space_group": "P4/nmm", "property": "relaxed structure and formation energy", "method": {"name": "r²SCAN", "program": "dft", "known_error": "On compounds other than oxides and halides in our tests, it missed measured formation enthalpies by 0.06 eV per atom and volumes by 1.6% on average. Its competing phases and elements may have used any of our builds. Put on one zero, their energies agreed within 0.13 meV per atom in nine of ten, but about one magnetic run in fifty ended in another state."}, "notes": ["A learned potential took the relaxation's first steps, and DFT finished it. No distortion of lower symmetry was looked for, except any that an order of spins or orbitals brings, so the crystal may be unstable against one.", "The hull is built from a list of measured and predicted phases of these elements, in the same method. Most of those were relaxed by a learned potential and then loosely by DFT, which in a few left the potential's cell as it was.", "In our tests the cohesive energies of 22 transition metals missed by 0.4 eV per atom on average, and a compound carries its elements' errors in proportion.", "The states at the Fermi level are averaged over about 0.1 eV.", "The formation energy is relative to hcp Sc (ferromagnetic in r²SCAN, unlike the real metal; the moments lower that metal by about 40 meV per Sc atom), black P (measured enthalpies usually start from red P or else from white P, which lies higher) and orthorhombic S₈."], "values": {"formation_energy_eV_per_atom": -1.552, "energy_above_hull_meV_per_atom": 45, "cohesive_energy_eV_per_atom": 5.01, "band_gap_eV": 0.0, "states_at_fermi_level_per_eV_per_atom": 0.09, "unenhanced_sommerfeld_coefficient_mJ_per_K2_per_mol_of_atoms": 0.21, "density_g_per_cm3": 3.59, "volume_Å3_per_atom": 16.65, "magnetic_order": "none", "dimensions_of_bonding": 3, "is_polar": false, "nearest_neighbours_Å": {"P–P": 2.49, "Sc–S": 2.61}, "neighbours": {"Sc": "5 S (4 at 2.61 and 1 at 2.80 Å) and 4 P at 2.85 Å", "P": "4 P at 2.49 Å and 4 Sc at 2.85 Å", "S": "5 Sc (4 at 2.61 and 1 at 2.80 Å)"}, "shortest_distances_of_other_pairs_Å": {"Sc–Sc": 3.52}, "lowest_mixture_of_other_formulas": [{"formula": "Sc2S3", "space_group": "Fddd", "share_of_atoms": 0.521, "formation_energy_eV_per_atom": -2.197, "structure_is_from": "the Materials Project"}, {"formula": "Sc6P5S", "space_group": "C2/m", "share_of_atoms": 0.25, "formation_energy_eV_per_atom": -1.812, "structure_is_from": "Alexandria"}, {"formula": "P", "share_of_atoms": 0.229}], "energy_above_that_mixture_meV_per_atom": 45}, "structure": {"origin_choice": 2, "cell": {"a": 3.517, "c": 8.074}, "sites": [["Sc", "2c", 0.25, 0.25, 0.2785], ["P", "2a", 0.75, 0.25, 0], ["S", "2c", 0.25, 0.25, 0.6254]], "relaxed_in": "r²SCAN", "before_relaxation": {"source": "a calculated one from the Alexandria database", "space_group": "P4/nmm", "origin_choice": 2, "cell": {"a": 3.515, "c": 8.074}, "sites": [["Sc", "2c", 0.25, 0.25, 0.2768], ["P", "2a", 0.75, 0.25, 0], ["S", "2c", 0.25, 0.25, 0.6251]]}}, "notes_on_the_results": {"notes": ["Through its 4 P and 5 S, Sc shares faces with 4 Sc, edges with 8 Sc, and corners with 4 Sc.", "Another structure of this formula, one built by analogy with a form of YPS, in space group Cmce, lies 14 meV per atom below the crystal. That structure has a formation energy of −1.566 eV per atom and 16.8 Å³ per atom, and is listed with 12 atoms in its primitive cell. On its own mesh of k-points, that structure's gap is 0.3 eV in r²SCAN (a full calculation, which looks between those k-points, may find it up to 1 eV narrower, or closed).", "No lower state came from starting with parallel spins.", "It has no gap, as the valence and conduction bands overlap, by at least 0.36 eV."]}, "run_times": {"relaxation_and_ground_state": ["The learned potential PET-MAD, first guess at the structure, which DFT may not use (6 atoms): 11 s on 4 vCPUs (Intel Xeon).", "r²SCAN single point, 5 runs (6 atoms): from 5 s (294 k-points, light settings) to 10 s (100 k-points, spin-polarised) on 4 vCPUs (AMD EPYC), summing to 39 s.", "r²SCAN relaxation (6 atoms, 384 k-points, 6 steps): 13 s on 4 vCPUs (AMD EPYC).", "r²SCAN relaxation (6 atoms, 864 k-points, 5 steps): 5 s on 16 vCPUs (AMD EPYC).", "r²SCAN single point with band energies, 3 runs (6 atoms, 432 k-points): from 6 s (bands at 17 k-points) to 17 s (bands at 214 k-points) on 4 vCPUs (AMD EPYC), summing to 29 s.", "r²SCAN single point with band energies (6 atoms, 432 k-points, bands at 657 k-points): 7 s on 16 vCPUs (AMD EPYC).", "Together these used 9.3 vCPU-minutes."]}}